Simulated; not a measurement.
{"formula": "HgBeS2", "space_group": "Pna2_1", "property": "point defect", "of": {"defect": "Li on Hg's site"}, "method": {"name": "r²SCAN supercell at one k-point, searched from several starting structures in PBEsol, corrected for its size, and set against HSE06's band edges", "program": "VASP 6.6.1, with our DFT code for the band edges and the permittivity, and pydefect 0.10.1 for the correction", "known_error": "Twenty-four acceptors' levels were 0.26 eV from measured ones on average, and mostly too deep; formation energies were 0.5 eV off for Schottky and Frenkel pairs, nearly all in halides, and a like calculation of neutral oxygen vacancies was 0.8 eV off."}, "notes": ["Charges from +1 to −1 were calculated, in a supercell of 64 atoms whose images lie 11.8 Å apart. There, at one mean-value k-point, away from Γ, VASP relaxed ten defect structures with PBEsol, and then, with r²SCAN, the best at each charge that the defect held. A relaxation stops, often at its first step in the second functional, once it is predicted to gain under 4 meV more in the first or 8 meV in the second, and that gain is counted. One that runs out of steps may have up to 50 meV left. The size correction (after Kumagai and Oba) uses a static permittivity of 12.7 to 13.5 by axis.", "This Li has no valence electron left to give once the defect's charge is −1, so at +1 the further holes are on the host's atoms. Only the nearest neighbours are listed, so longer bonds may be left out. HSE06 often makes so wide a gap too narrow, by a few tenths of an eV or, in the widest, by over 2 eV, so levels may lie further from one edge or both than is given, and one just inside the true gap may be missed. The edges' error also passes into the formation energies of charged states, and of those with a shallow or localised carrier.", "The remaining notes are on the crystal's structure and ground state.", "The gap in r²SCAN is typically 20 to 30% too narrow, by our tests."], "caution": "Some of these results are doubtful; see the notes after them.", "values": {"host_band_gap_eV": 2.58, "stable_charges": [1, -1], "transition_levels": [{"charges": "+1/-1", "above_valence_band_eV": 0.47, "below_conduction_band_eV": 2.1}], "formation_energy_with_fermi_level_at_valence_band_top_eV": {"+1": 0.21, "-1": 1.16}, "formation_energy_with_fermi_level_in_mid_gap_eV": -0.13, "growth_for_these_energies": {"favours_the_defect": "most", "chemical_potentials_from_elements_at_0_K_eV": {"Li": -2.27, "Hg": -0.48}, "in_equilibrium_with": ["the phases into which the crystal would decompose, in its place", "elemental S", "solid HgS from the Materials Project", "solid Li₂S from the Materials Project"]}}, "structure": {"cell": {"a": 6.446, "b": 7.65, "c": 6.249}, "sites": [["Hg", "4a", 0.0867, 0.1249, 0], ["Be", "4a", 0.0701, 0.6254, 0.0065], ["S", "4a", 0.0507, 0.5936, 0.6683], ["S", "4a", 0.1122, 0.1553, 0.5956]], "relaxed_in": "r²SCAN", "starting_structure": "a calculated one from the Alexandria database"}, "ground_state": {"method": "r²SCAN", "program": "our DFT code", "energy_above_hull_meV_per_atom": 44, "magnetic_order": "none"}, "notes_on_the_results": {"notes": ["Aligned by the mean electrostatic potential, HSE06's valence-band top lies 0.40 eV below r²SCAN's, and its conduction-band bottom 0.19 eV above r²SCAN's, whose gap is 1.99 eV with the supercell's settings. These values leave out spin–orbit coupling, which hardly changes the ground state's gap. Unless it is said below, a deep level stays put while those edges move, so its depth changes by that edge's shift.", "The level (+1/−1) takes more than one electron at once (negative U), and there the charge 0 lies 0.42 eV higher by a hydrogen-like estimate.", "At a charge of −1, it has 4 S at 2.45 to 2.48 Å, where Hg had 4 S at 2.54 to 2.57 Å. At a charge of +1, it has 4 S at 2.38 to 2.55 Å, where Hg had 4 S at 2.54 to 2.57 Å, and lies 0.3 Å off the site, and one S atom has moved 1.1 Å off its site, and two S have formed a bond of 2.10 Å.", "These energies put the crystal 44 meV per atom above its competing phases of other formulas, so it is taken as level with them, which narrows the chemical potentials' range or fixes them.", "With the Fermi level less than 1.42 eV below the conduction-band bottom its energy is below zero, so it would form until it had pushed the Fermi level back."]}, "run_times": {"this_property": ["Our DFT code, r²SCAN single point (16 atoms, 36 k-points): 13 s on 4 vCPUs (AMD EPYC).", "Our DFT code, HSE06 single point (16 atoms, 36 k-points): 59 s on 16 vCPUs (AMD EPYC).", "Our DFT code, r²SCAN single point with band energies (16 atoms, 64 k-points, bands at 4 k-points): 16 s on 4 vCPUs (AMD EPYC).", "Our DFT code, r²SCAN DFPT Γ-point phonons, permittivity and Born charges with their ground state (16 atoms, 54 k-points, further k-points of its own for the field's response): 54 s on 16 vCPUs (AMD EPYC).", "pydefect, finite-size charge corrections, 10 runs: 2 s each on 4 vCPUs (AMD EPYC), summing to 20 s.", "Its runs, timed or not, include those on the perfect crystal, and any on an element, but not those behind its hull of competing phases."]}}